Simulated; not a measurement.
{"formula": "Ca8Pd2Zn", "space_group": "Cm", "property": "Bader charges", "method": {"name": "r²SCAN, with Bader's analysis of the density", "program": "our DFT code", "known_error": "In our tests on over 100 crystals, our DFT code's and VASP's mean charges of an element differed by 0.01 e in the median, and by about 0.3 e at most, in perchlorates, where our DFT code's match a calculation with all the electrons."}, "notes": ["Sites are numbered by element in the order of the structure's list, and are given only where an element's atoms differ by 0.05 e or more.", "A Bader charge is not an oxidation state: in a salt it's usually smaller, and in an alloy it also counts how the atoms share the space.", "Our own script averages the atoms' charges, and gives any maximum of the density on a bond between two like atoms of a non-metal or metalloid to those atoms.", "Electrons between the atoms, as in an electride, count as an atom's unless the density has a maximum there."], "structure": {"cell": {"a": 9.016, "b": 13.32, "c": 6.001, "beta": 105.3}, "sites": [["Ca", "2a", 0, 0, 0], ["Ca", "2a", 0.2578, 0, 0.6096], ["Ca", "4b", 0.1257, 0.2672, 0.8013], ["Ca", "4b", 0.3279, 0.3677, 0.3877], ["Ca", "4b", 0.4271, 0.1332, 0.2075], ["Pd", "4b", 0.1295, 0.1863, 0.3066], ["Zn", "2a", 0.6277, 0, 0.9236]], "relaxed_in": "r²SCAN", "starting_structure": "a calculated one from the Alexandria database"}, "values": {"mean_charges_e": {"Ca": 1.09, "Pd": -3.11, "Zn": -2.5}, "charges_of_unlike_sites_e": {"Ca1": 1.16, "Ca2": 1.15, "Ca3": 1.17, "Ca4": 0.99, "Ca5": 1.03}, "mean_basin_volumes_Å3": {"Ca": 21.0, "Pd": 59.2, "Zn": 60.9}}, "ground_state": {"method": "r²SCAN", "program": "our DFT code", "energy_above_hull_meV_per_atom": 73, "magnetic_order": "none"}, "run_times": {"this_property": ["Our DFT code, r²SCAN single point with Bader charges (11 atoms, 288 k-points): 25 s on 16 vCPUs (AMD EPYC)."]}}